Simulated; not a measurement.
{"formula": "Sr2Pd3Sn2", "space_group": "C2/m", "property": "optical response and colour of a metal", "method": {"name": "r²SCAN", "program": "dft", "known_error": "In our tests on 21 metals, its reflectance near 633 nm missed the measured one by 4 percentage points in the median, but by 19 to 28 in copper, TiN and AuAl₂, and in an earlier test by 38 in VN."}, "notes": ["The spectrum is that of independent particles, without local fields or spin–orbit coupling. The free electrons' damping isn't calculated, but taken as 0.1 eV. The transitions between bands are smeared by 0.1 eV, and their lifetimes, which would smooth peaks and dips, are left out.", "A reflectance is a flat surface's at normal incidence, and the colour is that of its mirror reflection in daylight. They and ε are means over polarisations. The film is free-standing and has that mean ε, and the sunlight is AM1.5G. The sphere is far smaller than the wavelength, and a value for a range is a mean over photon energy.", "The lowest plasmon is taken as the first energy at which ε₁ rises through zero with an ε₂ under 2, or under 5 if that zero is sharp. The strongest peak of energy loss can lie far higher. Over 8 eV ε₁ often grazes zero, so the plasmon can be many eV wide, and another zero could have counted. Its energy hasn't been tested against measurement."], "structure": {"cell": {"a": 11.935, "b": 4.252, "c": 7.442, "beta": 113.92}, "sites": [["Sr", "4i", 0.3731, 0, 0.2508], ["Pd", "2a", 0, 0, 0], ["Pd", "4i", 0.1548, 0, 0.4284], ["Sn", "4i", 0.3558, 0, 0.7863]], "relaxed_in": "r²SCAN", "starting_structure": "a calculated one from the Alexandria database"}, "values": {"unscreened_plasma_energy_of_free_electrons_eV": 3.16, "least_unscreened_plasma_energy_over_polarisations_eV": 0.99, "polarisation_of_plasmon_and_onset": "in the direction in which the crystal conducts best", "lowest_plasmon_eV": 11.6, "interband_onset_eV": null, "reflectance_percent": {"450 nm": 41, "550 nm": 47, "633 nm": 52, "650 nm": 53}, "permittivity_at_633_nm": {"ε1": -2.8, "ε2": 13}, "interband_ε2": {"0.5 eV": 31, "0.75 eV": 37, "1 eV": 32, "1.25 eV": 27, "1.5 eV": 19, "2 eV": 12, "3 eV": 10, "5 eV": 4.2}, "plasmonic_quality_−ε1/ε2_at_633_nm": 0.21, "colour_CIELAB": {"L*": 75, "a*": 2, "b*": 6, "C*": 6}, "sunlight_absorbed_by_an_opaque_piece_percent": 46, "daylight_through_a_10_nm_film_percent": 37, "width_of_hyperbolic_range_eV": 0.12, "absorption_of_a_small_sphere_in_water_um2_per_um3": {"400 to 700 nm": 22, "700 to 1350 nm": 5.6}, "mean_interband_ε2_from_800_to_2500_nm": 30}, "ground_state": {"method": "r²SCAN", "program": "dft", "energy_above_hull_meV_per_atom": 80, "magnetic_order": "none"}, "notes_on_the_results": {"notes": ["The free electrons' plasma energy is 3.16 eV (4.8 along b, 2.5 at 37° from c and 1.0 at 13° from a). The plasmon is given for light polarised in the direction in which the crystal conducts best. That polarisation's ε₁ first rises through zero at 5.63 eV, but with an ε₂ of 3.0 that is too damped to count as a plasmon. With such a loss a zero counts only if its width is under a fifth of its energy, and this one's width is 3.44 eV. The lowest zero that is sharp, or has little loss, is the plasmon at 11.60 eV.", "Up to 8 eV, the mean ε₂ of the transitions between bands has a local peak of 36 at 0.8 eV. For light polarised in the direction in which the crystal conducts best, the ε₂ of the transitions between bands is already over 1 at 0.3 eV, the lowest energy that is looked at, so no onset is given. A clear window, in which it stays under 1 just above the plasmon, is looked for only where the plasmon lies under 5 eV.", "At 633 nm, by axis, ε is −8.2 + 11i along b, −1.4 + 17i at 40° from c and 1.3 + 11i at 16° from a. Depending on the polarisation, the reflectance runs from 41 to 63%, a contrast of 22 points.", "The absorption of a small sphere of it in water has no strong, clear peak between 0.5 and 5 eV, but rises to 80 μm² per μm³ by 5 eV. The sphere's plasmon needs ε₁ near −3.5 and a small ε₂.", "From 0.3 eV, the lowest energy that is looked at, to 0.42 eV the crystal is hyperbolic: ε₁ is negative for one polarisation and positive for another, and in both larger in size than ε₂. The loss matters least at 0.30 eV, where ε is −165 + 135i along b and 22 + 11i along a. Its upper end is set by the negative ε₁, and just beyond it ε is −80 + 81i along b."]}, "run_times": {"this_property": ["r²SCAN single point with independent-particle optics (7 atoms, 392 k-points, 196-point k-mesh for the optics, 126 bands, k·p interpolation between the k-points): 1.8 min on 4 vCPUs (AMD EPYC)."]}}